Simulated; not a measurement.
{"material": "amorphous Y₀.₇Hf₀.₃O₁.₂N₀.₃ on GaN", "family": "amorphous insulators on GaN and silicon carbide", "design": {"channel": "GaN", "host": "Y", "guest": "Hf", "share": 0.3, "nitrogen": 0.2}, "what": "one periodic stack of amorphous Y₀.₇Hf₀.₃O₁.₂N₀.₃ and GaN(0001), with two interfaces", "formula": "Ga120Hf13Y30H18N134O59", "method": "Quenched from the melt with the learned potential PET-MAD, and partly relaxed in r²SCAN with the channel's inner planes held. The barriers use this stack's line-up, HSE06 edges for the channel, and dielectric-dependent PBE0 edges for the vibrating glass. The channel is two mirrored halves, whose backs are capped with hydrogen and face each other across a gap.", "check_against_measurements": {"summary": "Barriers for holes were compared with 18 photoemission values from three groups, mostly of simple oxides on GaN. A change of insulator within one group's values was 0.63 eV off, against 1.03 eV for predicting no change, but among the metal oxides alone it was hardly better than predicting no change. Barriers for electrons failed the same check (1.6 eV off, no better than no change), and oxynitrides, the interface's own dipole and the other properties are unchecked.", "properties": {"barrier for holes": {"bar": "missed, with an error in a change of 0.63 eV, where 0.5 was allowed and predicting no change gives 1.03", "least_change_taken_as_resolved": "0.65 eV"}}, "failed": {"barrier for electrons": "an error in a change of 1.63 eV, against a bar of 0.50 and 1.60 for predicting no change"}}, "known_limit": "Against 12 measured cases on GaN and SiC, ten of this method's conduction edges were within about 0.8 eV, as often high as low. MgO's was about 3 eV too low, and that of an oxide of Al and Ti 1.5 eV too high. So a change in the barrier for electrons between insulators was no better than predicting none.", "caveats": ["By our own rule, a cell is partly crystallised if its cations' strongest Bragg peak is over half a perfect crystal's. Glassy ones have 0.15 to 0.4 of it, and some lie between.", "The hybrid's gaps of these glasses can miss those of real films by about 2 eV either way. Silica's is 9.9 eV against a measured 8.9 (Afanas'ev and Stesmans, 2000), and MgO's barriers on GaN are 2.3 eV for holes and 0.1 for electrons, against a measured 1.2 and 2.8 (Supardan and colleagues, 2019)."], "quench_ps": 13.8, "partly_crystallised": false, "strongest_bragg_peak_of_the_cations": 0.457, "barriers_ev": {"electrons": 1.422, "holes": -0.141}, "r2scan_gap_at_one_k_point_ev": 1.527, "largest_force_left_ev_angstrom": 0.238, "structure_from_learned_potential": {"lattice_angstrom": [[9.567, 5.524, 0.0], [-9.567, 5.524, 0.0], [0.0, 0.0, 48.012]], "sites_fractional": [["Ga", 0.9983, 0.5013, 0.5764], ["Ga", 0.1671, 0.8349, 0.5846], ["Ga", 0.0002, 0.0061, 0.5865], ["Ga", 0.1684, 0.3351, 0.5827], ["Ga", 0.3311, 0.6622, 0.584], ["Ga", 0.3307, 0.1631, 0.5818], ["Ga", 0.4985, 0.4995, 0.5851], ["Ga", 0.6671, 0.8344, 0.5841], ["Ga", 0.5012, 0.9961, 0.5847], ["Ga", 0.6585, 0.3267, 0.5876], ["Ga", 0.8336, 0.6694, 0.5872], ["Ga", 0.8351, 0.1734, 0.5845], ["N", 0.1657, 0.6682, 0.5702], ["N", 0.3345, 0.9963, 0.5707], ["N", 0.1642, 0.1662, 0.5702], ["N", 0.3339, 0.4991, 0.5697], ["N", 0.4988, 0.8303, 0.5706], ["N", 0.4998, 0.3335, 0.571], ["N", 0.6686, 0.6674, 0.5718], ["N", 0.8327, 0.0041, 0.5719], ["N", 0.6661, 0.1679, 0.5716], ["N", 0.8277, 0.4979, 0.573], ["N", 0.999, 0.835, 0.5724], ["N", 0.0009, 0.3354, 0.57], ["Ga", 0.1688, 0.669, 0.5292], ["Ga", 0.3339, 0.9992, 0.5301], ["Ga", 0.1658, 0.1658, 0.5299], ["Ga", 0.3341, 0.5, 0.5298], ["Ga", 0.5004, 0.8334, 0.5303], ["Ga", 0.5004, 0.3339, 0.5305], ["Ga", 0.6669, 0.6668, 0.5309], ["Ga", 0.8336, 0.0003, 0.5308], ["Ga", 0.6663, 0.1671, 0.5308], ["Ga", 0.8295, 0.4997, 0.5304], ["Ga", 0.9996, 0.8338, 0.5313], ["Ga", 0.0, 0.3316, 0.529], ["N", 0.0, 0.5, 0.517], ["N", 0.1667, 0.8333, 0.517], ["N", 0.0, 0.0, 0.517], ["N", 0.1667, 0.3333, 0.517], ["N", 0.3333, 0.6667, 0.517], ["N", 0.3333, 0.1667, 0.517], ["N", 0.5, 0.5, 0.517], ["N", 0.6667, 0.8333, 0.517], ["N", 0.5, 0.0, 0.517], ["N", 0.6667, 0.3333, 0.517], ["N", 0.8333, 0.6667, 0.517], ["N", 0.8333, 0.1667, 0.517], ["Ga", 0.0, 0.5, 0.4762], ["Ga", 0.1667, 0.8333, 0.4762], ["Ga", 0.0, 0.0, 0.4762], ["Ga", 0.1667, 0.3333, 0.4762], ["Ga", 0.3333, 0.6667, 0.4762], ["Ga", 0.3333, 0.1667, 0.4762], ["Ga", 0.5, 0.5, 0.4762], ["Ga", 0.6667, 0.8333, 0.4762], ["Ga", 0.5, 0.0, 0.4762], ["Ga", 0.6667, 0.3333, 0.4762], ["Ga", 0.8333, 0.6667, 0.4762], ["Ga", 0.8333, 0.1667, 0.4762], ["N", 0.1667, 0.6667, 0.4629], ["N", 0.3333, 1.0, 0.4629], ["N", 0.1667, 0.1667, 0.4629], ["N", 0.3333, 0.5, 0.4629], ["N", 0.5, 0.8333, 0.4629], ["N", 0.5, 0.3333, 0.4629], ["N", 0.6667, 0.6667, 0.4629], ["N", 0.8333, 1.0, 0.4629], ["N", 0.6667, 0.1667, 0.4629], ["N", 0.8333, 0.5, 0.4629], ["N", 0.0, 0.8333, 0.4629], ["N", 1.0, 0.3333, 0.4629], ["Ga", 0.1667, 0.6667, 0.4221], ["Ga", 0.3333, 1.0, 0.4221], ["Ga", 0.1667, 0.1667, 0.4221], ["Ga", 0.3333, 0.5, 0.4221], ["Ga", 0.5, 0.8333, 0.4221], ["Ga", 0.5, 0.3333, 0.4221], ["Ga", 0.6667, 0.6667, 0.4221], ["Ga", 0.8333, 1.0, 0.4221], ["Ga", 0.6667, 0.1667, 0.4221], ["Ga", 0.8333, 0.5, 0.4221], ["Ga", 0.0, 0.8333, 0.4221], ["Ga", 1.0, 0.3333, 0.4221], ["N", 0.0, 0.5, 0.4088], ["N", 0.1667, 0.8333, 0.4088], ["N", 0.0, 0.0, 0.4088], ["N", 0.1667, 0.3333, 0.4088], ["N", 0.3333, 0.6667, 0.4088], ["N", 0.3333, 0.1667, 0.4088], ["N", 0.5, 0.5, 0.4088], ["N", 0.6667, 0.8333, 0.4088], ["N", 0.5, 0.0, 0.4088], ["N", 0.6667, 0.3333, 0.4088], ["N", 0.8333, 0.6667, 0.4088], ["N", 0.8333, 0.1667, 0.4088], ["Ga", 0.0, 0.5, 0.368], ["Ga", 0.1667, 0.8333, 0.368], ["Ga", 0.0, 0.0, 0.368], ["Ga", 0.1667, 0.3333, 0.368], ["Ga", 0.3333, 0.6667, 0.368], ["Ga", 0.3333, 0.1667, 0.368], ["Ga", 0.5, 0.5, 0.368], ["Ga", 0.6667, 0.8333, 0.368], ["Ga", 0.5, 0.0, 0.368], ["Ga", 0.6667, 0.3333, 0.368], ["Ga", 0.8333, 0.6667, 0.368], ["Ga", 0.8333, 0.1667, 0.368], ["N", 0.1667, 0.6667, 0.3547], ["N", 0.3333, 1.0, 0.3547], ["N", 0.1667, 0.1667, 0.3547], ["N", 0.3333, 0.5, 0.3547], ["N", 0.5, 0.8333, 0.3547], ["N", 0.5, 0.3333, 0.3547], ["N", 0.6667, 0.6667, 0.3547], ["N", 0.8333, 1.0, 0.3547], ["N", 0.6667, 0.1667, 0.3547], ["N", 0.8333, 0.5, 0.3547], ["N", 0.0, 0.8333, 0.3547], ["N", 1.0, 0.3333, 0.3547], ["H", 0.3333, 1.0, 0.3334], ["H", 0.1667, 0.1667, 0.3334], ["H", 0.3333, 0.5, 0.3334], ["H", 0.5, 0.8333, 0.3334], ["H", 0.6667, 0.6667, 0.3334], ["H", 0.6667, 0.1667, 0.3334], ["H", 0.8333, 0.5, 0.3334], ["H", 0.0, 0.8333, 0.3334], ["H", 1.0, 0.3333, 0.3334], ["Ga", 0.002, 0.5185, 0.0011], ["Ga", 0.1487, 0.8128, 0.9992], ["Ga", 0.0001, 0.0056, 0.0078], ["Ga", 0.1657, 0.3331, 0.9975], ["Ga", 0.3348, 0.6634, 0.9989], ["Ga", 0.3312, 0.1649, 0.0061], ["Ga", 0.5011, 0.5026, 0.9984], ["Ga", 0.6646, 0.8301, 0.997], ["Ga", 0.4987, 0.9998, 0.9978], ["Ga", 0.673, 0.3434, 0.9988], ["Ga", 0.8513, 0.6657, 0.0003], ["Ga", 0.8348, 0.1747, 0.9995], ["N", 0.1776, 0.669, 0.0153], ["N", 0.3242, 0.9912, 0.0106], ["N", 0.1681, 0.1695, 0.0154], ["N", 0.334, 0.4979, 0.013], ["N", 0.5019, 0.8346, 0.012], ["N", 0.4996, 0.3332, 0.0121], ["N", 0.6767, 0.6681, 0.0111], ["N", 0.8301, 0.0021, 0.0121], ["N", 0.6628, 0.1686, 0.012], ["N", 0.8297, 0.4967, 0.0165], ["N", 0.0016, 0.8414, 0.0153], ["N", 0.0016, 0.3428, 0.012], ["Ga", 0.1686, 0.6663, 0.0548], ["Ga", 0.3322, 0.9966, 0.0538], ["Ga", 0.1672, 0.1689, 0.0561], ["Ga", 0.3332, 0.5, 0.0534], ["Ga", 0.4997, 0.8328, 0.0531], ["Ga", 0.5025, 0.3358, 0.0541], ["Ga", 0.6687, 0.6673, 0.0528], ["Ga", 0.8301, 0.9997, 0.0543], ["Ga", 0.666, 0.1674, 0.0532], ["Ga", 0.8329, 0.4991, 0.0555], ["Ga", 0.0002, 0.8325, 0.0556], ["Ga", 0.0007, 0.3355, 0.0532], ["N", 0.0, 0.5, 0.0674], ["N", 0.1667, 0.8333, 0.0674], ["N", 0.0, 0.0, 0.0674], ["N", 0.1667, 0.3333, 0.0674], ["N", 0.3333, 0.6667, 0.0674], ["N", 0.3333, 0.1667, 0.0674], ["N", 0.5, 0.5, 0.0674], ["N", 0.6667, 0.8333, 0.0674], ["N", 0.5, 0.0, 0.0674], ["N", 0.6667, 0.3333, 0.0674], ["N", 0.8333, 0.6667, 0.0674], ["N", 0.8333, 0.1667, 0.0674], ["Ga", 0.0, 0.5, 0.1082], ["Ga", 0.1667, 0.8333, 0.1082], ["Ga", 0.0, 0.0, 0.1082], ["Ga", 0.1667, 0.3333, 0.1082], ["Ga", 0.3333, 0.6667, 0.1082], ["Ga", 0.3333, 0.1667, 0.1082], ["Ga", 0.5, 0.5, 0.1082], ["Ga", 0.6667, 0.8333, 0.1082], ["Ga", 0.5, 0.0, 0.1082], ["Ga", 0.6667, 0.3333, 0.1082], ["Ga", 0.8333, 0.6667, 0.1082], ["Ga", 0.8333, 0.1667, 0.1082], ["N", 0.1667, 0.6667, 0.1215], ["N", 0.3333, 1.0, 0.1215], ["N", 0.1667, 0.1667, 0.1215], ["N", 0.3333, 0.5, 0.1215], ["N", 0.5, 0.8333, 0.1215], ["N", 0.5, 0.3333, 0.1215], ["N", 0.6667, 0.6667, 0.1215], ["N", 0.8333, 1.0, 0.1215], ["N", 0.6667, 0.1667, 0.1215], ["N", 0.8333, 0.5, 0.1215], ["N", 0.0, 0.8333, 0.1215], ["N", 1.0, 0.3333, 0.1215], ["Ga", 0.1667, 0.6667, 0.1623], ["Ga", 0.3333, 1.0, 0.1623], ["Ga", 0.1667, 0.1667, 0.1623], ["Ga", 0.3333, 0.5, 0.1623], ["Ga", 0.5, 0.8333, 0.1623], ["Ga", 0.5, 0.3333, 0.1623], ["Ga", 0.6667, 0.6667, 0.1623], ["Ga", 0.8333, 1.0, 0.1623], ["Ga", 0.6667, 0.1667, 0.1623], ["Ga", 0.8333, 0.5, 0.1623], ["Ga", 0.0, 0.8333, 0.1623], ["Ga", 1.0, 0.3333, 0.1623], ["N", 0.0, 0.5, 0.1756], ["N", 0.1667, 0.8333, 0.1756], ["N", 0.0, 0.0, 0.1756], ["N", 0.1667, 0.3333, 0.1756], ["N", 0.3333, 0.6667, 0.1756], ["N", 0.3333, 0.1667, 0.1756], ["N", 0.5, 0.5, 0.1756], ["N", 0.6667, 0.8333, 0.1756], ["N", 0.5, 0.0, 0.1756], ["N", 0.6667, 0.3333, 0.1756], ["N", 0.8333, 0.6667, 0.1756], ["N", 0.8333, 0.1667, 0.1756], ["Ga", 0.0, 0.5, 0.2164], ["Ga", 0.1667, 0.8333, 0.2164], ["Ga", 0.0, 0.0, 0.2164], ["Ga", 0.1667, 0.3333, 0.2164], ["Ga", 0.3333, 0.6667, 0.2164], ["Ga", 0.3333, 0.1667, 0.2164], ["Ga", 0.5, 0.5, 0.2164], ["Ga", 0.6667, 0.8333, 0.2164], ["Ga", 0.5, 0.0, 0.2164], ["Ga", 0.6667, 0.3333, 0.2164], ["Ga", 0.8333, 0.6667, 0.2164], ["Ga", 0.8333, 0.1667, 0.2164], ["N", 0.1667, 0.6667, 0.2297], ["N", 0.3333, 1.0, 0.2297], ["N", 0.1667, 0.1667, 0.2297], ["N", 0.3333, 0.5, 0.2297], ["N", 0.5, 0.8333, 0.2297], ["N", 0.5, 0.3333, 0.2297], ["N", 0.6667, 0.6667, 0.2297], ["N", 0.8333, 1.0, 0.2297], ["N", 0.6667, 0.1667, 0.2297], ["N", 0.8333, 0.5, 0.2297], ["N", 0.0, 0.8333, 0.2297], ["N", 1.0, 0.3333, 0.2297], ["H", 0.3333, 1.0, 0.251], ["H", 0.1667, 0.1667, 0.251], ["H", 0.3333, 0.5, 0.251], ["H", 0.5, 0.8333, 0.251], ["H", 0.6667, 0.6667, 0.251], ["H", 0.6667, 0.1667, 0.251], ["H", 0.8333, 0.5, 0.251], ["H", 0.0, 0.8333, 0.251], ["H", 1.0, 0.3333, 0.251], ["N", 0.9303, 0.8697, 0.6955], ["Y", 0.591, 0.435, 0.765], ["Y", 0.6483, 0.2581, 0.7074], ["O", 0.8082, 0.6858, 0.9207], ["Y", 0.7998, 0.4131, 0.814], ["O", 0.8481, 0.4809, 0.7667], ["N", 0.8974, 0.1536, 0.8616], ["Hf", 0.4529, 0.8329, 0.8201], ["O", 0.9118, 0.2991, 0.8013], ["O", 0.6193, 0.0859, 0.7377], ["Y", 0.9796, 0.164, 0.933], ["O", 0.5923, 0.0842, 0.6779], ["O", 0.9098, 0.1071, 0.7521], ["O", 0.1617, 0.3305, 0.6209], ["Y", 0.3795, 0.5532, 0.7695], ["O", 0.767, 0.5467, 0.6934], ["O", 0.0859, 0.8975, 0.7863], ["N", 0.6893, 0.6657, 0.7479], ["O", 0.4235, 0.4137, 0.7926], ["Hf", 0.327, 0.2506, 0.7096], ["Hf", 0.7216, 0.7063, 0.7062], ["O", 0.1172, 0.7782, 0.6783], ["N", 0.6787, 0.1, 0.8986], ["N", 0.9044, 0.7973, 0.8512], ["Y", 0.3213, 0.5519, 0.7026], ["O", 0.5836, 0.5646, 0.8476], ["Hf", 0.9735, 0.8527, 0.8905], ["O", 0.5959, 0.7864, 0.905], ["O", 0.3143, 0.637, 0.8379], ["Y", 0.0262, 0.3116, 0.6535], ["O", 0.5207, 0.7284, 0.7948], ["Y", 0.3175, 0.3098, 0.6426], ["O", 0.8952, 0.1252, 0.6777], ["N", 0.5525, 0.6308, 0.6798], ["Y", 0.7125, 0.0311, 0.6462], ["O", 0.8265, 0.1669, 0.9615], ["Y", 0.4663, 0.3607, 0.8323], ["O", 0.0022, 0.4696, 0.8513], ["O", 0.3787, 0.7514, 0.6752], ["Y", 0.4578, 0.8269, 0.9336], ["O", 0.5213, 0.9998, 0.623], ["O", 0.472, 0.5141, 0.908], ["N", 0.6336, 0.8581, 0.846], ["Y", 0.978, 0.5708, 0.7016], ["O", 0.125, 0.3038, 0.9024], ["Hf", 0.7301, 0.7375, 0.8281], ["O", 0.75, 0.5888, 0.8043], ["O", 0.7128, 0.8984, 0.7157], ["Y", 0.9595, 0.3633, 0.7552], ["O", 0.3565, 0.8684, 0.7873], ["Y", 0.9122, 0.5746, 0.9332], ["Y", 0.4962, 0.0817, 0.7717], ["Hf", 0.6251, 0.6568, 0.9322], ["O", 0.0413, 0.7379, 0.7351], ["O", 0.32, 0.9232, 0.728], ["O", 0.6597, 0.8356, 0.6239], ["Y", 0.6812, 0.2017, 0.9392], ["O", 0.8394, 0.6672, 0.6264], ["O", 0.1639, 0.8227, 0.6234], ["Hf", 0.2173, 0.7085, 0.649], ["O", 0.6372, 0.8122, 0.9588], ["O", 0.6983, 0.3209, 0.8529], ["Y", 0.0712, 0.0787, 0.7754], ["O", 0.3197, 0.1471, 0.6198], ["O", 0.716, 0.391, 0.9615], ["O", 0.3207, 0.6524, 0.9603], ["N", 0.4943, 0.5056, 0.6245], ["O", 0.3089, 0.6633, 0.901], ["Y", 0.8907, 0.7122, 0.7695], ["O", 0.8269, 0.8881, 0.7942], ["Y", 0.4501, 0.6206, 0.8716], ["O", 0.4847, 0.2529, 0.736], ["Y", 0.2855, 0.4597, 0.9335], ["O", 0.8525, 0.2076, 0.6229], ["O", 0.4974, 0.5144, 0.9608], ["O", 0.1371, 0.5391, 0.7263], ["Y", 0.4534, 0.1184, 0.648], ["O", 0.0568, 0.7299, 0.9012], ["Hf", 0.8276, 0.2893, 0.876], ["O", 0.498, 0.0112, 0.9591], ["Hf", 0.7349, 0.9692, 0.8826], ["O", 0.6331, 0.3159, 0.6261], ["Hf", 0.4948, 0.6743, 0.6418], ["N", 0.0014, 0.6669, 0.975], ["O", 0.6258, 0.0113, 0.7968], ["Y", 0.1302, 0.9367, 0.8322], ["N", 0.1525, 0.28, 0.961], ["Y", 0.8369, 0.083, 0.8175], ["O", 0.3685, 0.4264, 0.732], ["O", 0.2633, 0.0707, 0.6803], ["Hf", 0.1448, 0.9217, 0.7099], ["Hf", 0.9263, 0.0411, 0.7111], ["O", 0.5755, 0.2791, 0.7975], ["O", 0.0732, 0.5217, 0.6639], ["Y", 0.1335, 0.4174, 0.8232], ["Y", 0.6719, 0.8779, 0.763], ["O", 0.8897, 0.9674, 0.9072], ["O", 0.2822, 0.8618, 0.8423], ["N", 0.1407, 0.0334, 0.8748], ["N", 0.1423, 0.0978, 0.7281], ["Y", 0.6624, 0.4973, 0.651], ["O", 0.4909, 0.3071, 0.6768], ["N", 0.0886, 0.155, 0.8194], ["O", 0.8639, 0.3503, 0.7138], ["N", 0.3177, 0.6511, 0.6224], ["Y", 0.5022, 0.9095, 0.709], ["Y", 0.1729, 0.6783, 0.8699], ["Y", 0.2227, 0.7316, 0.7546], ["O", 0.2892, 0.3754, 0.8523], ["O", 0.2271, 0.3356, 0.6819], ["O", 0.8707, 0.3798, 0.9135], ["Y", 0.0027, 0.8567, 0.6476], ["Hf", 0.1123, 0.1944, 0.8656], ["O", 0.1719, 0.5122, 0.7813], ["O", 0.4216, 0.7259, 0.7381], ["O", 0.9942, 0.0111, 0.6243]]}, "structure_after_r2scan": {"lattice_angstrom": [[9.567, 5.524, 0.0], [-9.567, 5.524, 0.0], [0.0, 0.0, 48.012]], "sites_fractional": [["Ga", 0.9986, 0.4999, 0.5769], ["Ga", 0.1652, 0.8318, 0.5847], ["Ga", 0.9977, 0.0006, 0.5874], ["Ga", 0.1687, 0.3312, 0.583], ["Ga", 0.3293, 0.6597, 0.5845], ["Ga", 0.3314, 0.1598, 0.5828], ["Ga", 0.4956, 0.4957, 0.5866], ["Ga", 0.6644, 0.83, 0.5843], ["Ga", 0.5028, 0.9952, 0.5853], ["Ga", 0.6599, 0.327, 0.5873], ["Ga", 0.8316, 0.6665, 0.5857], ["Ga", 0.8335, 0.1703, 0.5846], ["N", 0.1654, 0.6666, 0.57], ["N", 0.3348, 0.9937, 0.5711], ["N", 0.1636, 0.1614, 0.5708], ["N", 0.3328, 0.4964, 0.5701], ["N", 0.4978, 0.8284, 0.5709], ["N", 0.4987, 0.3315, 0.5713], ["N", 0.6647, 0.6635, 0.5717], ["N", 0.8311, 0.0006, 0.5722], ["N", 0.6663, 0.1669, 0.5714], ["N", 0.828, 0.4959, 0.572], ["N", 0.9983, 0.8332, 0.5719], ["N", 0.0011, 0.3332, 0.5704], ["Ga", 0.1689, 0.6689, 0.5294], ["Ga", 0.3341, 0.9991, 0.5305], ["Ga", 0.1658, 0.1651, 0.5305], ["Ga", 0.3343, 0.4999, 0.5303], ["Ga", 0.5001, 0.8332, 0.5306], ["Ga", 0.5, 0.3338, 0.531], ["Ga", 0.6659, 0.666, 0.531], ["Ga", 0.8333, 0.9998, 0.5312], ["Ga", 0.6661, 0.1669, 0.5309], ["Ga", 0.8299, 0.4993, 0.5303], ["Ga", 0.9999, 0.834, 0.5312], ["Ga", 0.0003, 0.3315, 0.5294], ["N", 0.0, 0.5, 0.517], ["N", 0.1667, 0.8333, 0.517], ["N", 0.0, 0.0, 0.517], ["N", 0.1667, 0.3333, 0.517], ["N", 0.3333, 0.6667, 0.517], ["N", 0.3333, 0.1667, 0.517], ["N", 0.5, 0.5, 0.517], ["N", 0.6667, 0.8333, 0.517], ["N", 0.5, 0.0, 0.517], ["N", 0.6667, 0.3333, 0.517], ["N", 0.8333, 0.6667, 0.517], ["N", 0.8333, 0.1667, 0.517], ["Ga", 0.0, 0.5, 0.4762], ["Ga", 0.1667, 0.8333, 0.4762], ["Ga", 0.0, 0.0, 0.4762], ["Ga", 0.1667, 0.3333, 0.4762], ["Ga", 0.3333, 0.6667, 0.4762], ["Ga", 0.3333, 0.1667, 0.4762], ["Ga", 0.5, 0.5, 0.4762], ["Ga", 0.6667, 0.8333, 0.4762], ["Ga", 0.5, 0.0, 0.4762], ["Ga", 0.6667, 0.3333, 0.4762], ["Ga", 0.8333, 0.6667, 0.4762], ["Ga", 0.8333, 0.1667, 0.4762], ["N", 0.1667, 0.6667, 0.4629], ["N", 0.3333, 1.0, 0.4629], ["N", 0.1667, 0.1667, 0.4629], ["N", 0.3333, 0.5, 0.4629], ["N", 0.5, 0.8333, 0.4629], ["N", 0.5, 0.3333, 0.4629], ["N", 0.6667, 0.6667, 0.4629], ["N", 0.8333, 1.0, 0.4629], ["N", 0.6667, 0.1667, 0.4629], ["N", 0.8333, 0.5, 0.4629], ["N", 0.0, 0.8333, 0.4629], ["N", 1.0, 0.3333, 0.4629], ["Ga", 0.1667, 0.6667, 0.4221], ["Ga", 0.3333, 1.0, 0.4221], ["Ga", 0.1667, 0.1667, 0.4221], ["Ga", 0.3333, 0.5, 0.4221], ["Ga", 0.5, 0.8333, 0.4221], ["Ga", 0.5, 0.3333, 0.4221], ["Ga", 0.6667, 0.6667, 0.4221], ["Ga", 0.8333, 1.0, 0.4221], ["Ga", 0.6667, 0.1667, 0.4221], ["Ga", 0.8333, 0.5, 0.4221], ["Ga", 0.0, 0.8333, 0.4221], ["Ga", 1.0, 0.3333, 0.4221], ["N", 0.0, 0.5, 0.4088], ["N", 0.1667, 0.8333, 0.4088], ["N", 0.0, 0.0, 0.4088], ["N", 0.1667, 0.3333, 0.4088], ["N", 0.3333, 0.6667, 0.4088], ["N", 0.3333, 0.1667, 0.4088], ["N", 0.5, 0.5, 0.4088], ["N", 0.6667, 0.8333, 0.4088], ["N", 0.5, 0.0, 0.4088], ["N", 0.6667, 0.3333, 0.4088], ["N", 0.8333, 0.6667, 0.4088], ["N", 0.8333, 0.1667, 0.4088], ["Ga", 0.0, 0.5, 0.368], ["Ga", 0.1667, 0.8333, 0.368], ["Ga", 0.0, 0.0, 0.368], ["Ga", 0.1667, 0.3333, 0.368], ["Ga", 0.3333, 0.6667, 0.368], ["Ga", 0.3333, 0.1667, 0.368], ["Ga", 0.5, 0.5, 0.368], ["Ga", 0.6667, 0.8333, 0.368], ["Ga", 0.5, 0.0, 0.368], ["Ga", 0.6667, 0.3333, 0.368], ["Ga", 0.8333, 0.6667, 0.368], ["Ga", 0.8333, 0.1667, 0.368], ["N", 0.1667, 0.6667, 0.3547], ["N", 0.3333, 1.0, 0.3547], ["N", 0.1667, 0.1667, 0.3547], ["N", 0.3333, 0.5, 0.3547], ["N", 0.5, 0.8333, 0.3547], ["N", 0.5, 0.3333, 0.3547], ["N", 0.6667, 0.6667, 0.3547], ["N", 0.8333, 1.0, 0.3547], ["N", 0.6667, 0.1667, 0.3547], ["N", 0.8333, 0.5, 0.3547], ["N", 0.0, 0.8333, 0.3547], ["N", 1.0, 0.3333, 0.3547], ["H", 0.3333, 1.0, 0.3334], ["H", 0.1667, 0.1667, 0.3334], ["H", 0.3333, 0.5, 0.3334], ["H", 0.5, 0.8333, 0.3334], ["H", 0.6667, 0.6667, 0.3334], ["H", 0.6667, 0.1667, 0.3334], ["H", 0.8333, 0.5, 0.3334], ["H", 0.0, 0.8333, 0.3334], ["H", 1.0, 0.3333, 0.3334], ["Ga", 0.0019, 0.5187, 0.0005], ["Ga", 0.1488, 0.8131, 0.9988], ["Ga", 0.0009, 0.0073, 0.0065], ["Ga", 0.1645, 0.3327, 0.9971], ["Ga", 0.3347, 0.6636, 0.9988], ["Ga", 0.3317, 0.1661, 0.0056], ["Ga", 0.5021, 0.5035, 0.9986], ["Ga", 0.6645, 0.8306, 0.9972], ["Ga", 0.499, 0.9997, 0.9976], ["Ga", 0.6742, 0.344, 0.9986], ["Ga", 0.8515, 0.6657, 0.9997], ["Ga", 0.8346, 0.1744, 0.9985], ["N", 0.1771, 0.669, 0.0152], ["N", 0.325, 0.9924, 0.0106], ["N", 0.1685, 0.1703, 0.0152], ["N", 0.3341, 0.4979, 0.0129], ["N", 0.5017, 0.8348, 0.0122], ["N", 0.5007, 0.3338, 0.0122], ["N", 0.6772, 0.669, 0.0113], ["N", 0.8306, 0.0029, 0.0121], ["N", 0.6635, 0.1688, 0.012], ["N", 0.8307, 0.4979, 0.0164], ["N", 0.0017, 0.8425, 0.0148], ["N", 0.0004, 0.3426, 0.0117], ["Ga", 0.1684, 0.6661, 0.0546], ["Ga", 0.3322, 0.9966, 0.0534], ["Ga", 0.1672, 0.1689, 0.0557], ["Ga", 0.3329, 0.4999, 0.0532], ["Ga", 0.4994, 0.8329, 0.0529], ["Ga", 0.5026, 0.3358, 0.0539], ["Ga", 0.6689, 0.6673, 0.0526], ["Ga", 0.8301, 0.9999, 0.0539], ["Ga", 0.6661, 0.1674, 0.0529], ["Ga", 0.8331, 0.4993, 0.0553], ["Ga", 0.0, 0.8329, 0.0551], ["Ga", 0.0003, 0.3355, 0.0528], ["N", 0.0, 0.5, 0.0674], ["N", 0.1667, 0.8333, 0.0674], ["N", 0.0, 0.0, 0.0674], ["N", 0.1667, 0.3333, 0.0674], ["N", 0.3333, 0.6667, 0.0674], ["N", 0.3333, 0.1667, 0.0674], ["N", 0.5, 0.5, 0.0674], ["N", 0.6667, 0.8333, 0.0674], ["N", 0.5, 0.0, 0.0674], ["N", 0.6667, 0.3333, 0.0674], ["N", 0.8333, 0.6667, 0.0674], ["N", 0.8333, 0.1667, 0.0674], ["Ga", 0.0, 0.5, 0.1082], ["Ga", 0.1667, 0.8333, 0.1082], ["Ga", 0.0, 0.0, 0.1082], ["Ga", 0.1667, 0.3333, 0.1082], ["Ga", 0.3333, 0.6667, 0.1082], ["Ga", 0.3333, 0.1667, 0.1082], ["Ga", 0.5, 0.5, 0.1082], ["Ga", 0.6667, 0.8333, 0.1082], ["Ga", 0.5, 0.0, 0.1082], ["Ga", 0.6667, 0.3333, 0.1082], ["Ga", 0.8333, 0.6667, 0.1082], ["Ga", 0.8333, 0.1667, 0.1082], ["N", 0.1667, 0.6667, 0.1215], ["N", 0.3333, 1.0, 0.1215], ["N", 0.1667, 0.1667, 0.1215], ["N", 0.3333, 0.5, 0.1215], ["N", 0.5, 0.8333, 0.1215], ["N", 0.5, 0.3333, 0.1215], ["N", 0.6667, 0.6667, 0.1215], ["N", 0.8333, 1.0, 0.1215], ["N", 0.6667, 0.1667, 0.1215], ["N", 0.8333, 0.5, 0.1215], ["N", 0.0, 0.8333, 0.1215], ["N", 1.0, 0.3333, 0.1215], ["Ga", 0.1667, 0.6667, 0.1623], ["Ga", 0.3333, 1.0, 0.1623], ["Ga", 0.1667, 0.1667, 0.1623], ["Ga", 0.3333, 0.5, 0.1623], ["Ga", 0.5, 0.8333, 0.1623], ["Ga", 0.5, 0.3333, 0.1623], ["Ga", 0.6667, 0.6667, 0.1623], ["Ga", 0.8333, 1.0, 0.1623], ["Ga", 0.6667, 0.1667, 0.1623], ["Ga", 0.8333, 0.5, 0.1623], ["Ga", 0.0, 0.8333, 0.1623], ["Ga", 1.0, 0.3333, 0.1623], ["N", 0.0, 0.5, 0.1756], ["N", 0.1667, 0.8333, 0.1756], ["N", 0.0, 0.0, 0.1756], ["N", 0.1667, 0.3333, 0.1756], ["N", 0.3333, 0.6667, 0.1756], ["N", 0.3333, 0.1667, 0.1756], ["N", 0.5, 0.5, 0.1756], ["N", 0.6667, 0.8333, 0.1756], ["N", 0.5, 0.0, 0.1756], ["N", 0.6667, 0.3333, 0.1756], ["N", 0.8333, 0.6667, 0.1756], ["N", 0.8333, 0.1667, 0.1756], ["Ga", 0.0, 0.5, 0.2164], ["Ga", 0.1667, 0.8333, 0.2164], ["Ga", 0.0, 0.0, 0.2164], ["Ga", 0.1667, 0.3333, 0.2164], ["Ga", 0.3333, 0.6667, 0.2164], ["Ga", 0.3333, 0.1667, 0.2164], ["Ga", 0.5, 0.5, 0.2164], ["Ga", 0.6667, 0.8333, 0.2164], ["Ga", 0.5, 0.0, 0.2164], ["Ga", 0.6667, 0.3333, 0.2164], ["Ga", 0.8333, 0.6667, 0.2164], ["Ga", 0.8333, 0.1667, 0.2164], ["N", 0.1667, 0.6667, 0.2297], ["N", 0.3333, 1.0, 0.2297], ["N", 0.1667, 0.1667, 0.2297], ["N", 0.3333, 0.5, 0.2297], ["N", 0.5, 0.8333, 0.2297], ["N", 0.5, 0.3333, 0.2297], ["N", 0.6667, 0.6667, 0.2297], ["N", 0.8333, 1.0, 0.2297], ["N", 0.6667, 0.1667, 0.2297], ["N", 0.8333, 0.5, 0.2297], ["N", 0.0, 0.8333, 0.2297], ["N", 1.0, 0.3333, 0.2297], ["H", 0.3333, 1.0, 0.251], ["H", 0.1667, 0.1667, 0.251], ["H", 0.3333, 0.5, 0.251], ["H", 0.5, 0.8333, 0.251], ["H", 0.6667, 0.6667, 0.251], ["H", 0.6667, 0.1667, 0.251], ["H", 0.8333, 0.5, 0.251], ["H", 0.0, 0.8333, 0.251], ["H", 1.0, 0.3333, 0.251], ["N", 0.954, 0.9016, 0.6941], ["Y", 0.6088, 0.4416, 0.764], ["Y", 0.6497, 0.2358, 0.7107], ["O", 0.8152, 0.6892, 0.9213], ["Y", 0.8426, 0.4486, 0.8157], ["O", 0.9861, 0.574, 0.7785], ["N", 0.9055, 0.163, 0.8641], ["Hf", 0.468, 0.8374, 0.8209], ["O", 0.9239, 0.3093, 0.8025], ["O", 0.6226, 0.065, 0.7399], ["Y", 0.9795, 0.1813, 0.9299], ["O", 0.6007, 0.0712, 0.6785], ["O", 0.933, 0.1358, 0.7518], ["O", 0.1599, 0.3154, 0.621], ["Y", 0.4087, 0.5603, 0.772], ["O", 0.8179, 0.6164, 0.6841], ["O", 0.1157, 0.9296, 0.7882], ["N", 0.7183, 0.6751, 0.7465], ["O", 0.4502, 0.4133, 0.7936], ["Hf", 0.3471, 0.2565, 0.7119], ["Hf", 0.743, 0.7311, 0.7057], ["O", 0.1309, 0.7913, 0.6785], ["N", 0.6756, 0.1036, 0.8978], ["N", 0.9195, 0.8078, 0.8502], ["Y", 0.3359, 0.5516, 0.7056], ["O", 0.608, 0.5812, 0.8488], ["Hf", 0.9821, 0.8614, 0.8902], ["O", 0.6026, 0.7887, 0.9054], ["O", 0.326, 0.6379, 0.838], ["Y", 0.027, 0.3224, 0.6518], ["O", 0.549, 0.7379, 0.7965], ["Y", 0.3057, 0.289, 0.6445], ["O", 0.9044, 0.1542, 0.6798], ["N", 0.5641, 0.6461, 0.6809], ["Y", 0.7234, 0.0229, 0.6472], ["O", 0.8226, 0.1657, 0.9606], ["Y", 0.514, 0.3769, 0.8336], ["O", 0.0089, 0.4767, 0.8513], ["O", 0.3689, 0.7332, 0.6758], ["Y", 0.4596, 0.8251, 0.9332], ["O", 0.5338, 0.0026, 0.6233], ["O", 0.4832, 0.5149, 0.9087], ["N", 0.6503, 0.8686, 0.8464], ["Y", 0.983, 0.5845, 0.7032], ["O", 0.1457, 0.3173, 0.9016], ["Hf", 0.7428, 0.7499, 0.8274], ["O", 0.7598, 0.5967, 0.8027], ["O", 0.7355, 0.916, 0.7163], ["Y", 0.9832, 0.3809, 0.7584], ["O", 0.3673, 0.8645, 0.7878], ["Y", 0.9208, 0.5782, 0.9321], ["Y", 0.5082, 0.0846, 0.7734], ["Hf", 0.6328, 0.6605, 0.9324], ["O", 0.0507, 0.7559, 0.7343], ["O", 0.3264, 0.9173, 0.7276], ["O", 0.65, 0.8235, 0.6238], ["Y", 0.6748, 0.2005, 0.9387], ["O", 0.8281, 0.6577, 0.6239], ["O", 0.1498, 0.8071, 0.6229], ["Hf", 0.2091, 0.7026, 0.6497], ["O", 0.6377, 0.8117, 0.9593], ["O", 0.7049, 0.3391, 0.8525], ["Y", 0.0881, 0.1021, 0.777], ["O", 0.3311, 0.1421, 0.6206], ["O", 0.718, 0.39, 0.9615], ["O", 0.3227, 0.6524, 0.9604], ["N", 0.4827, 0.4938, 0.6263], ["O", 0.3166, 0.6621, 0.9014], ["Y", 0.921, 0.7386, 0.7717], ["O", 0.8489, 0.9091, 0.7936], ["Y", 0.4569, 0.6133, 0.8717], ["O", 0.4932, 0.2415, 0.7383], ["Y", 0.2951, 0.4596, 0.934], ["O", 0.8527, 0.2019, 0.6229], ["O", 0.5024, 0.5155, 0.9611], ["O", 0.1393, 0.5392, 0.7254], ["Y", 0.4786, 0.1301, 0.6488], ["O", 0.0619, 0.7329, 0.9002], ["Hf", 0.8265, 0.2926, 0.8761], ["O", 0.4971, 0.0092, 0.9591], ["Hf", 0.7404, 0.9746, 0.8832], ["O", 0.6416, 0.3204, 0.6257], ["Hf", 0.4862, 0.6665, 0.643], ["N", 0.0029, 0.6676, 0.9745], ["O", 0.6356, 0.0156, 0.7983], ["Y", 0.1492, 0.9402, 0.8335], ["N", 0.1475, 0.2787, 0.9605], ["Y", 0.8486, 0.0947, 0.8194], ["O", 0.4017, 0.436, 0.734], ["O", 0.2905, 0.0946, 0.6811], ["Hf", 0.1591, 0.9357, 0.7095], ["Hf", 0.9476, 0.0656, 0.7115], ["O", 0.628, 0.3003, 0.7941], ["O", 0.0491, 0.5211, 0.6626], ["Y", 0.1465, 0.4188, 0.8231], ["Y", 0.6887, 0.8967, 0.7633], ["O", 0.8973, 0.974, 0.9078], ["O", 0.2986, 0.8657, 0.8435], ["N", 0.1509, 0.0393, 0.8747], ["N", 0.1611, 0.1105, 0.7294], ["Y", 0.6632, 0.4986, 0.6516], ["O", 0.5338, 0.3145, 0.681], ["N", 0.0955, 0.1818, 0.8206], ["O", 0.8359, 0.3958, 0.7281], ["N", 0.3075, 0.6424, 0.6227], ["Y", 0.4997, 0.8952, 0.7095], ["Y", 0.1837, 0.6796, 0.8702], ["Y", 0.219, 0.7263, 0.7567], ["O", 0.3209, 0.3772, 0.853], ["O", 0.243, 0.3421, 0.6841], ["O", 0.8801, 0.3767, 0.9141], ["Y", 0.9847, 0.832, 0.6491], ["Hf", 0.1327, 0.2058, 0.8655], ["O", 0.1964, 0.4938, 0.7806], ["O", 0.432, 0.7223, 0.7398], ["O", 0.9822, 0.9933, 0.6252]]}, "definitions": "The barrier for holes is the channel's valence edge less the insulator's, and that for electrons is the insulator's conduction edge less the channel's. By our own rule, the glass's valence edge passes over one filled level for every 20 anions, which in oxides usually puts it 0.2 to 0.7 eV under the highest, and with nitrogen can put it further. Its conduction edge passes over up to as many empty levels that are spread over fewer than ten atoms.", "run_times": ["r²SCAN and HSE06 on the channel's crystal (4 atoms): 11 s on 16 vCPUs (Intel Xeon).", "melt, quench and vibrations of the glass with PET-MAD, 6 runs (100 atoms): 1,545 to 2,049 s each on 4 vCPUs (AMD EPYC).", "r²SCAN relaxation of the glass in the DFT code, 6 runs (100 atoms): 131 to 316 s each on 16 vCPUs (AMD EPYC, Intel Xeon).", "levels of the glass in the DFT code, once with HSE06 and twice with dielectric-dependent PBE0, 6 runs (100 atoms): 417 to 570 s each on 16 vCPUs (Intel Xeon).", "melt and quench of the insulator on the channel with PET-MAD, 10 runs (284 atoms): 1,032 to 2,130 s each on 16 vCPUs (AMD EPYC, Intel Xeon).", "r²SCAN relaxation of the stack in the DFT code, 10 runs (374 atoms): 495 to 1,016 s each on 16 vCPUs (AMD EPYC, Intel Xeon)."]}